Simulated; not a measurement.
{"series": "Guests in place of Co at the Σ11 (113)[1-10] symmetric tilt boundary of CoSi2 (fluorite)", "what_changes": "the guest", "about": "These values are gathered from the members' own records, and the series may have further members that aren't given here. A pair of members is compared in the methods that have both. The methods disagree on it if two put it in opposite orders, each by more than any stated margin, and it's otherwise too close to tell if one is within that margin. Signs are counted likewise. A percentage is null where the mean size is within the margin. Agreement between methods doesn't show that they're right.", "quantities": [{"quantity": "segregation energy, in eV: the guest's lowest form at the boundary less its lowest in the bulk, so negative where it's bound", "methods_and_checks": [{"for": ["Mg in place of Co", "Al in place of Co", "Si in place of Co", "P in place of Co", "Ni in place of Co", "Cu in place of Co", "Zn in place of Co", "Mo in place of Co", "Ru in place of Co", "Ag in place of Co", "W in place of Co"], "about": "r²SCAN relaxations, from a learned potential's search, with the other methods as single points on those structures, scaled to their own lattices. They're at 0 K, with one guest in a small periodic cell. A guest is kept to its named sort of site, in the bulk too, though it may prefer another. In our tests on 6 cases in conducting compounds, twice the area moved the lowest segregation energy by 0.03 eV on average (3% of the mean size, and at most 0.05 eV), and the change in the work of separation by 0.02 eV on average (2% of the mean size, and at most 0.03 eV). Harder searches on other potentials found a form over 0.05 eV lower, in the bulk or at the boundary, in 1 of 20 random cases, and on the faces in 1 of 20. The wider cells were of NiAl, RuAl and TiN, the searches were in those, ZrN and TaN, and neither had a silicide or an antisite. Too few measurements could be compared to pass or fail our segregation energies in conducting compounds. Against the only one, a loosely measured free energy in NiAl, r²SCAN bound the guest too strongly, by 438% of the measured size."}, {"for": ["S in place of Co", "Cl in place of Co", "Ti in place of Co", "Sn in place of Co", "Ta in place of Co"], "about": "r²SCAN relaxations, from a learned potential's search, with the other methods as single points on those structures, scaled to their own lattices. They're at 0 K, with one guest in a small periodic cell. A guest is kept to its named sort of site, in the bulk too, though it may prefer another. In our tests on 6 cases in conducting compounds, twice the area moved the lowest segregation energy by 0.03 eV on average (3% of the mean size, and at most 0.05 eV), and the change in the work of separation by 0.02 eV on average (2% of the mean size, and at most 0.03 eV). Harder searches on other potentials found a form over 0.05 eV lower, in the bulk or at the boundary, in 1 of 20 random cases, and on the faces in 1 of 20. The wider cells were of NiAl, RuAl and TiN, the searches were in those, ZrN and TaN, and neither had a silicide or an antisite. The perfect crystal's energy, from which a segregation energy counts, is corrected to a cell of 324 sites, by r²SCAN's change there, in every method. Too few measurements could be compared to pass or fail our segregation energies in conducting compounds. Against the only one, a loosely measured free energy in NiAl, r²SCAN bound the guest too strongly, by 438% of the measured size."}, {"for": ["Mn in place of Co"], "about": "r²SCAN relaxations, from a learned potential's search, with the other methods as single points on those structures, scaled to their own lattices. They're at 0 K, with one guest in a small periodic cell. A guest is kept to its named sort of site, in the bulk too, though it may prefer another. In our tests on 6 cases in conducting compounds, twice the area moved the lowest segregation energy by 0.03 eV on average (3% of the mean size, and at most 0.05 eV), and the change in the work of separation by 0.02 eV on average (2% of the mean size, and at most 0.03 eV). Harder searches on other potentials found a form over 0.05 eV lower, in the bulk or at the boundary, in 1 of 20 random cases, and on the faces in 1 of 20. The wider cells were of NiAl, RuAl and TiN, the searches were in those, ZrN and TaN, and neither had a silicide or an antisite. Too few measurements could be compared to pass or fail our segregation energies in conducting compounds. Against the only one, a loosely measured free energy in NiAl, r²SCAN bound the guest too strongly, by 438% of the measured size."}], "members": [{"member": "Mg in place of Co", "r²SCAN": -2.34, "PBEsol": -2.34, "RPBE": -2.22}, {"member": "Al in place of Co", "r²SCAN": -0.89, "PBEsol": -0.92, "RPBE": -0.83}, {"member": "Si in place of Co", "r²SCAN": 0.11, "PBEsol": 0.02, "RPBE": 0.0}, {"member": "P in place of Co", "r²SCAN": -0.3, "PBEsol": -0.28, "RPBE": -0.38}, {"member": "S in place of Co", "r²SCAN": -0.77, "PBEsol": -0.64, "RPBE": -0.72}, {"member": "Cl in place of Co", "r²SCAN": -0.76, "PBEsol": -0.67, "RPBE": -0.64}, {"member": "Ti in place of Co", "r²SCAN": -1.21, "PBEsol": -1.2, "RPBE": -1.1}, {"member": "Mn in place of Co", "r²SCAN": -1.11, "PBEsol": -1.16, "RPBE": -0.99}, {"member": "Ni in place of Co", "r²SCAN": 0.12, "PBEsol": 0.1, "RPBE": 0.09}, {"member": "Cu in place of Co", "r²SCAN": -0.01, "PBEsol": -0.04}, {"member": "Zn in place of Co", "r²SCAN": -0.35, "PBEsol": -0.37, "RPBE": -0.46}, {"member": "Mo in place of Co", "r²SCAN": -1.75, "PBEsol": -1.57, "RPBE": -1.51}, {"member": "Ru in place of Co", "r²SCAN": -1.47, "PBEsol": -1.36, "RPBE": -1.22}, {"member": "Ag in place of Co", "r²SCAN": -0.8, "PBEsol": -0.76, "RPBE": -0.79}, {"member": "Sn in place of Co", "r²SCAN": -0.78, "PBEsol": -0.8, "RPBE": -0.77}, {"member": "Ta in place of Co", "r²SCAN": -1.59, "PBEsol": -1.5, "RPBE": -1.42}, {"member": "W in place of Co", "r²SCAN": -1.88, "PBEsol": -1.72, "RPBE": -1.65}]}, {"quantity": "change in the ideal work of separation, in eV for each guest, when the boundary is parted into two free faces, with the guest in its lowest form on or just under either face", "methods_and_checks": [{"for": ["Mg in place of Co", "Al in place of Co", "Si in place of Co", "P in place of Co", "S in place of Co", "Cl in place of Co", "Ti in place of Co", "Ni in place of Co", "Cu in place of Co", "Mo in place of Co", "Ru in place of Co", "Ag in place of Co", "Sn in place of Co", "Ta in place of Co", "W in place of Co"], "about": "r²SCAN relaxations, from a learned potential's search, with the other methods as single points on those structures, scaled to their own lattices. They're at 0 K, with one guest in a small periodic cell. A guest is kept to its named sort of site, in the bulk too, though it may prefer another. In our tests on 6 cases in conducting compounds, twice the area moved the lowest segregation energy by 0.03 eV on average (3% of the mean size, and at most 0.05 eV), and the change in the work of separation by 0.02 eV on average (2% of the mean size, and at most 0.03 eV). Harder searches on other potentials found a form over 0.05 eV lower, in the bulk or at the boundary, in 1 of 20 random cases, and on the faces in 1 of 20. The wider cells were of NiAl, RuAl and TiN, the searches were in those, ZrN and TaN, and neither had a silicide or an antisite. Too few measurements could be compared to pass or fail our changes to cohesion in conducting compounds. r²SCAN had the right sign for 0 of 2 guests that mechanical tests find to strengthen NiAl's boundaries, or for 2 of 2 with the guest left where the cut finds it. No other compound was checked."}, {"for": ["Mn in place of Co"], "about": "r²SCAN relaxations, from a learned potential's search, with the other methods as single points on those structures, scaled to their own lattices. They're at 0 K, with one guest in a small periodic cell. A guest is kept to its named sort of site, in the bulk too, though it may prefer another. In our tests on 6 cases in conducting compounds, twice the area moved the lowest segregation energy by 0.03 eV on average (3% of the mean size, and at most 0.05 eV), and the change in the work of separation by 0.02 eV on average (2% of the mean size, and at most 0.03 eV). Harder searches on other potentials found a form over 0.05 eV lower, in the bulk or at the boundary, in 1 of 20 random cases, and on the faces in 1 of 20. The wider cells were of NiAl, RuAl and TiN, the searches were in those, ZrN and TaN, and neither had a silicide or an antisite. Too few measurements could be compared to pass or fail our changes to cohesion in conducting compounds. r²SCAN had the right sign for 0 of 2 guests that mechanical tests find to strengthen NiAl's boundaries, or for 2 of 2 with the guest left where the cut finds it. No other compound was checked."}], "members": [{"member": "Mg in place of Co", "note": "In r²SCAN, on the faces, the cell without the guest is magnetic, which may be an artefact. So its faces are metastable, and the value of a guest that disturbs them is unsure by up to about 0.6 eV.", "r²SCAN": -1.58, "PBEsol": -1.51, "RPBE": -1.35}, {"member": "Al in place of Co", "note": "In r²SCAN, on the faces, the cell without the guest is magnetic, which may be an artefact. So its faces are metastable, and the value of a guest that disturbs them is unsure by up to about 0.6 eV.", "r²SCAN": -1.48, "PBEsol": -1.48, "RPBE": -1.19}, {"member": "Si in place of Co", "note": "In r²SCAN, on the faces, the cell without the guest is magnetic, which may be an artefact. So its faces are metastable, and the value of a guest that disturbs them is unsure by up to about 0.6 eV.", "r²SCAN": -1.97, "PBEsol": -1.88, "RPBE": -1.58}, {"member": "P in place of Co", "note": "In r²SCAN, on the faces, the cell without the guest is magnetic, which may be an artefact. So its faces are metastable, and the value of a guest that disturbs them is unsure by up to about 0.6 eV.", "r²SCAN": -1.8, "PBEsol": -1.74, "RPBE": -1.46}, {"member": "S in place of Co", "note": "In r²SCAN, on the faces, the cell without the guest is magnetic, which may be an artefact. So its faces are metastable, and the value of a guest that disturbs them is unsure by up to about 0.6 eV.", "r²SCAN": -2.12, "PBEsol": -1.99, "RPBE": -2.03}, {"member": "Cl in place of Co", "note": "In r²SCAN, on the faces, the cell without the guest is magnetic, which may be an artefact. So its faces are metastable, and the value of a guest that disturbs them is unsure by up to about 0.6 eV.", "r²SCAN": -4.7, "PBEsol": -4.33, "RPBE": -4.47}, {"member": "Ti in place of Co", "note": "In r²SCAN, on the faces, the cell without the guest is magnetic, which may be an artefact. So its faces are metastable, and the value of a guest that disturbs them is unsure by up to about 0.6 eV.", "r²SCAN": -0.83, "PBEsol": -0.75, "RPBE": -0.72}, {"member": "Mn in place of Co", "note": "Relaxed again without the guest, the host of the lowest form on the faces ends in another form, 0.56 eV below the clean parted cell in r²SCAN. The guest's energies there count from that host. If it takes that form only once the guest has gone, they're too high by as much. In r²SCAN, on the faces, the cell without the guest is magnetic, which may be an artefact. So its faces are metastable, and the value of a guest that disturbs them is unsure by up to about 0.6 eV.", "r²SCAN": -0.61}, {"member": "Ni in place of Co", "note": "In r²SCAN, on the faces, the cell without the guest is magnetic, which may be an artefact. So its faces are metastable, and the value of a guest that disturbs them is unsure by up to about 0.6 eV.", "r²SCAN": -0.42, "PBEsol": -0.43, "RPBE": -0.4}, {"member": "Cu in place of Co", "note": "In r²SCAN, on the faces, the cell without the guest is magnetic, which may be an artefact. So its faces are metastable, and the value of a guest that disturbs them is unsure by up to about 0.6 eV.", "r²SCAN": -0.99, "PBEsol": -0.99, "RPBE": -0.92}, {"member": "Mo in place of Co", "note": "Relaxed again without the guest, the host of the form that the cut leaves ends in another form, 0.08 eV below the clean parted cell in r²SCAN. The guest's energies there count from that host. If it takes that form only once the guest has gone, they're too high by as much. In r²SCAN, on the faces, the cell without the guest is magnetic, which may be an artefact. So its faces are metastable, and the value of a guest that disturbs them is unsure by up to about 0.6 eV.", "r²SCAN": -0.37, "PBEsol": -0.38, "RPBE": -0.29}, {"member": "Ru in place of Co", "note": "In r²SCAN, on the faces, the cell without the guest is magnetic, which may be an artefact. So its faces are metastable, and the value of a guest that disturbs them is unsure by up to about 0.6 eV.", "r²SCAN": 0.35, "PBEsol": 0.37, "RPBE": 0.32}, {"member": "Ag in place of Co", "note": "In r²SCAN, on the faces, the cell without the guest is magnetic, which may be an artefact. So its faces are metastable, and the value of a guest that disturbs them is unsure by up to about 0.6 eV.", "r²SCAN": -1.71, "PBEsol": -1.66, "RPBE": -1.61}, {"member": "Sn in place of Co", "note": "In r²SCAN, on the faces, the cell without the guest is magnetic, which may be an artefact. So its faces are metastable, and the value of a guest that disturbs them is unsure by up to about 0.6 eV.", "r²SCAN": -3.45, "PBEsol": -3.34, "RPBE": -3.07}, {"member": "Ta in place of Co", "note": "In r²SCAN, on the faces, the cell without the guest is magnetic, which may be an artefact. So its faces are metastable, and the value of a guest that disturbs them is unsure by up to about 0.6 eV.", "r²SCAN": -0.84, "PBEsol": -0.81, "RPBE": -0.69}, {"member": "W in place of Co", "note": "Relaxed again without the guest, the host of the form that the cut leaves ends in another form, 0.08 eV below the clean parted cell in r²SCAN. The guest's energies there count from that host. If it takes that form only once the guest has gone, they're too high by as much. In r²SCAN, on the faces, the cell without the guest is magnetic, which may be an artefact. So its faces are metastable, and the value of a guest that disturbs them is unsure by up to about 0.6 eV.", "r²SCAN": -0.23, "PBEsol": -0.25, "RPBE": -0.17}]}]}